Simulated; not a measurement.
{"formula": "FeCl2", "space_group": "C2/m", "property": "the electronic and static permittivities, Born charges and optical vibrations at Γ", "method": {"name": "the dielectric response, starting from the crystal as relaxed in r²SCAN+U+rVV10 (U = 2.5 eV on Fe)", "program": "our DFT code", "run_in": "r²SCAN+U+rVV10, with HSE06's ε∞", "as_run": ["Our DFT code calculated the vibrations at Γ and the Born charges in r²SCAN+U+rVV10, from the forces and the Berry phases with atoms moved, for the relaxed crystal, in its magnetic order. Perturbation theory here doesn't take that functional with spin, so the electronic permittivity is HSE06's, on the same structure. In our tests HSE06's electronic permittivity was 5% below the measured one in MnO, and 7 to 25% below PBEsol+U's in four oxides."], "by_quantity": ["birefringence: HSE06, on the structure from r²SCAN+U+rVV10, of the electrons alone, at long wavelengths; in size", "electronic permittivity: HSE06, on the structure from r²SCAN+U+rVV10", "refractive index: HSE06, on the structure from r²SCAN+U+rVV10, of the electrons alone, at long wavelengths"], "in_general": "Perturbation theory gives the electronic permittivity and, except in most magnets, the Born charges. Where it can't take the ground state's functional, another stands in. Harmonic vibrations give the ions' part. Against measurements, r²SCAN's electronic permittivity was typically 5% off (HSE06's 2%), at worst 31% high or 66% low, and the top frequency 3%. Across 120 crystals, r²SCAN's static permittivity was typically 4% off below 20, and 21% above. Our DFT code gives the electrons' response and force constants. A repeat uses VASP. Our own scripts take slopes where runs give only forces or Berry phases, impose symmetry and sum rules, find the modes, and apply Gonze and Lee's formulas."}, "structure": {"cell": {"a": 6.283, "b": 3.543, "c": 6.211, "beta": 110.34}, "sites": [["Fe", "2a", 0, 0, 0], ["Cl", "4i", 0.2529, 0, 0.7629]], "relaxed_in": "r²SCAN+U+rVV10 (U = 2.5 eV on Fe)", "starting_structure": "a calculated one from the Materials Project"}, "values": {"electronic_permittivity": "3.34 (in HSE06, on the structure from r²SCAN+U+rVV10)", "static_permittivity": 6.1, "refractive_index": "1.829 (in HSE06, on the structure from r²SCAN+U+rVV10)", "birefringence": "0.197 (in HSE06, on the structure from r²SCAN+U+rVV10)", "lowest_optical_vibration_at_Γ_in_cm⁻¹": "114 (in r²SCAN+U+rVV10)", "highest_vibration_at_Γ_without_the_longitudinal_shift_in_cm⁻¹": "269 (in r²SCAN+U+rVV10)", "highest_vibration_at_Γ_with_the_longitudinal_shift_in_cm⁻¹": 302}, "notes_on_the_results": {"notes": ["Our DFT code calculated the vibrations at Γ and the Born charges in r²SCAN+U+rVV10, from the forces and the Berry phases with atoms moved, for the relaxed crystal, in its magnetic order. Perturbation theory here doesn't take that functional with spin, so the electronic permittivity is HSE06's, on the same structure. In our tests HSE06's electronic permittivity was 5% below the measured one in MnO, and 7 to 25% below PBEsol+U's in four oxides.", "Electronic permittivity ε∞, with the ions held: 3.61 along b, and from 2.90 to 3.52 in the plane of a and c, with a mean of 3.34. Well below the gap and above the vibrations, the mean gives a refractive index of 1.829, and the birefringence is 0.197. Light that passes straight through the layers has indices of 1.877 and 1.900, which differ by 0.023.", "Born charges in e, as means over directions: Fe +2.09 (principal values +1.38, +2.32 and +2.58), Cl −1.05 (principal values −1.29, −1.16 and −0.69).", "Static permittivity, with the ions free and the cell held: 7.91 along b, and from 3.56 to 6.85 in the plane of a and c, with a mean of 6.10. For a field straight across the layers it is 3.56. Of the 2.76 that the ions add to the mean, 1.43 comes from the vibration at 194 cm⁻¹ (kinetic energy 56% Fe and 44% Cl), 1.09 from that at 196 cm⁻¹ (56% Fe and 44% Cl) and 0.24 from that at 269 cm⁻¹ (56% Fe and 44% Cl). The polar vibrations' mean frequency, weighted by what each adds and taken over inverse squares, is 199 cm⁻¹.", "Optical vibrations at Γ, without the longitudinal shift, in cm⁻¹: 114, 157, 194*, 196*, 251, 269*. Those marked * are infrared-active. The lowest one's kinetic energy is 100% Cl, and the highest one's 56% Fe and 44% Cl. With the field that a long polar wave brings, the highest frequency in any direction is 302 cm⁻¹.", "For comparison, the crystal was relaxed again and calculated wholly in PBEsol, with a U of 3.5 eV on Fe, without dispersion forces. Its volume there is 6.8% larger. That gives a mean electronic permittivity of 3.41 and a static one of 6.03, with the lowest vibration at 136 cm⁻¹."]}, "run_times": {"this_calculation": ["Our DFT code, r²SCAN+U+rVV10 finite-difference Γ-point phonons with their ground state (6 atoms, 128 k-points, spin-polarised): 3.5 min on 16 vCPUs (AMD EPYC).", "Our DFT code, r²SCAN+U+rVV10 single point with Berry-phase polarisation, 4 runs (6 atoms, 192 k-points, spin-polarised): 27 to 51 s each on 4 vCPUs (AMD EPYC), summing to 3.0 min.", "Our DFT code, r²SCAN+U+rVV10 single point with Berry-phase polarisation, 3 runs (6 atoms, 192 k-points, spin-polarised): 40 to 58 s each on 16 vCPUs, summing to 2.3 min.", "Our DFT code, HSE06 single point (6 atoms, 36 k-points, spin-polarised): 2.0 min on 16 vCPUs (Intel Xeon).", "Our DFT code, HSE06 DFPT permittivity and Born charges with their ground state (6 atoms, 36 k-points, 144-point k-mesh for the field's response in a reduced basis, 240-point k-mesh for the sum of the electric susceptibility, 16-point k-mesh for the exact exchange in that response, spin-polarised): 21 min on 32 vCPUs (Intel Xeon).", "Our DFT code, PBEsol+U single point, 4 runs (6 atoms, spin-polarised): from 2 s (36 k-points, light settings) to 30 s (80 k-points) on 4 vCPUs, summing to 62 s.", "Our DFT code, PBEsol+U search for the lowest filling of the orbitals, 2 runs (6 atoms, 16 k-points, spin-polarised, light settings): 2 to 7 s each on 4 vCPUs.", "Our DFT code, PBEsol+U relaxation, 2 runs (6 atoms, 80 k-points, spin-polarised): 11 s (2 steps) and 2.7 min (19 steps) on 4 vCPUs.", "Our DFT code, PBEsol+U relaxation (6 atoms, 288 k-points, spin-polarised, 2 steps): 10 s on 16 vCPUs (AMD EPYC).", "Our DFT code, PBEsol+U single point with band energies (6 atoms, 288 k-points, bands at 141 k-points, spin-polarised): 8 s on 16 vCPUs (AMD EPYC).", "Our DFT code, PBEsol+U single point with band energies (6 atoms, 288 k-points, bands at 20 k-points, spin-polarised): 32 s on 4 vCPUs (Intel Xeon).", "Our DFT code, PBEsol+U DFPT Γ-point phonons, permittivity and Born charges with their ground state (6 atoms, 120 k-points, 320-point k-mesh for the field's response in a reduced basis, 1,152-point k-mesh for the sum of the electric susceptibility, spin-polarised): 3.2 min on 16 vCPUs (AMD EPYC).", "Together these used 15 vCPU-hours."]}}